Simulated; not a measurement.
{"formula": "CaLa5Pt6", "space_group": "Immm", "property": "optical response and colour of a metal", "method": {"name": "r²SCAN", "program": "dft", "known_error": "In our tests on 21 metals, its reflectance near 633 nm missed the measured one by 4 percentage points in the median, but by 19 to 28 in copper, TiN and AuAl₂, and in an earlier test by 38 in VN."}, "notes": ["The spectrum is that of independent particles, without local fields or spin–orbit coupling. The free electrons' damping isn't calculated, but taken as 0.1 eV. The transitions between bands are smeared by 0.1 eV, and their lifetimes, which would smooth peaks and dips, are left out.", "A reflectance is a flat surface's at normal incidence, and the colour is that of its mirror reflection in daylight. They and ε are means over polarisations. The film is free-standing and has that mean ε, and the sunlight is AM1.5G. The sphere is far smaller than the wavelength, and a value for a range is a mean over photon energy.", "r²SCAN misplaces the f levels of La, so the transitions from or to them are unreliable.", "The lowest plasmon is taken as the first energy at which ε₁ rises through zero with an ε₂ under 2, or under 5 if that zero is sharp. The strongest peak of energy loss can lie far higher. Over 8 eV ε₁ often grazes zero, so the plasmon can be many eV wide, and another zero could have counted. Its energy hasn't been tested against measurement."], "values": {"unscreened_plasma_energy_of_free_electrons_eV": 4.47, "least_unscreened_plasma_energy_over_polarisations_eV": 3.99, "polarisation_of_plasmon_and_onset": "along b", "lowest_plasmon_eV": 11.14, "interband_onset_eV": null, "reflectance_percent": {"450 nm": 45, "550 nm": 48, "633 nm": 49, "650 nm": 48}, "permittivity_at_633_nm": {"ε1": 4.6, "ε2": 18}, "interband_ε2": {"0.5 eV": 62, "0.75 eV": 19, "1 eV": 8.6, "1.25 eV": 5.2, "1.5 eV": 6.8, "2 eV": 18, "3 eV": 12, "5 eV": 12}, "colour_CIELAB": {"L*": 75, "a*": 0, "b*": 3, "C*": 3}, "sunlight_absorbed_by_an_opaque_piece_percent": 45, "daylight_through_a_10_nm_film_percent": 28, "width_of_hyperbolic_range_eV": 0.0, "absorption_of_a_small_sphere_in_water_um2_per_um3": {"400 to 700 nm": 16, "700 to 1350 nm": 10}, "mean_interband_ε2_from_800_to_2500_nm": 15}, "structure": {"cell": {"a": 5.153, "b": 7.261, "c": 15.355}, "sites": [["Ca", "2a", 0, 0, 0], ["La", "2d", 0.5, 0, 0.5], ["La", "4i", 0, 0, 0.33], ["La", "4j", 0.5, 0, 0.1564], ["Pt", "4h", 0, 0.2319, 0.5], ["Pt", "8l", 0, 0.2563, 0.1715]], "relaxed_in": "r²SCAN", "starting_structure": "a calculated one from the Alexandria database"}, "ground_state": {"method": "r²SCAN", "program": "dft", "energy_above_hull_meV_per_atom": 90, "magnetic_order": "none"}, "notes_on_the_results": {"notes": ["The free electrons' plasma energy is 4.47 eV (4.6 along a, 4.8 along b and 4.0 along c). The plasmon is given for light polarised along b, where the crystal conducts best. That polarisation's ε₁ first rises through zero at 1.39 eV, but with an ε₂ of 6.3 that is too damped to count as a plasmon. The lowest zero that is sharp, or has little loss, is the plasmon at 11.14 eV.", "Up to 8 eV, the mean ε₂ of the transitions between bands has local peaks of 18 at 2.0 eV and 12 at 5.1 eV. For light polarised along b, the ε₂ of the transitions between bands is already over 1 at 0.3 eV, the lowest energy that is looked at, so no onset is given. A clear window, in which it stays under 1 just above the plasmon, is looked for only where the plasmon lies under 5 eV.", "Between 0.5 and 5 eV, a small sphere of it in water absorbs with its most prominent peak at 1.34 eV, where its cross-section for each volume is 24 μm² per μm³ and ε is −4.2 + 5.4i for the polarisation that absorbs most. By 5 eV that cross-section has risen further, to 41. The sphere's plasmon needs ε₁ near −3.5 and a small ε₂."]}, "run_times": {"this_property": ["r²SCAN single point with independent-particle optics (12 atoms, 192 k-points, 96-point k-mesh for the optics, 264 bands, k·p interpolation between the k-points): 4.3 min on 4 vCPUs (Intel Xeon)."]}}